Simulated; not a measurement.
{"formula": "Cr5MnSi2", "space_group": "P-4m2", "property": "magnetic moments under pressure", "method": {"name": "r²SCAN, from cells of slightly less and more volume with the shape and atoms relaxed, at 0 K", "program": "dft", "known_error": "In our tests of r²SCAN on three strongly magnetic metals, the net moment's fall with pressure was within 12% of the measured one in two of them, but three times too small in YFe₂, and in 29 crystals whose d ln m/d ln V was 1 or more, another meta-GGA found no magnetic order in half, and typically differed by a factor of two in the rest."}, "notes": ["r²SCAN can give V, Cr or Mn moments that are too large, or that the real metal lacks, and may then make it far too soft. In one test, on ten metals in which a third or more of the atoms were of those elements and had at least 1 μB, three bulk moduli were 24 to 43% below the measured ones, and the rest within 18%.", "The remaining notes are on the crystal's structure and ground state.", "r²SCAN puts the magnetic metals Cr, Fe and Co too low in energy beside many of their compounds, so one that has been made can seem unstable, most of all where that element is among its competing phases.", "r²SCAN can give a metal moments that are too large, or that the real one lacks, and can choose the wrong order."], "caution": "The crystal's structure or ground state is in some doubt; see the notes after the results.", "structure": {"cell": {"a": 4.516, "c": 4.537}, "sites": [["Cr", "1a", 0, 0, 0], ["Cr", "4k", 0.2489, 0.5, 0.2476], ["Mn", "1d", 0, 0, 0.5], ["Si", "2g", 0, 0.5, 0.7473]], "relaxed_in": "r²SCAN", "starting_structure": "a guess, made by putting other elements into another crystal's structure, and relaxing or resizing it with learned potentials"}, "values": {"log_moment_slope_with_log_volume": 6.33, "hydrostatic_bulk_modulus_GPa": 132}, "ground_state": {"method": "r²SCAN", "program": "dft", "energy_above_hull_meV_per_atom": 41, "magnetic_order": "ferrimagnetic"}, "notes_on_the_results": {"notes": ["With 2% less and more volume (steps of 0.02 in ln V), and the shape and atoms relaxed, in the same magnetic order, the pressure changes by +2.87 and −2.41 GPa, which is a bulk modulus of 132 GPa. Each 1% of volume changes a by 0.33% and c by 0.33%.", "The integral of the spin density's size, which is 1.16 μB per atom, changes by −13.00% when squeezed and by +12.32% when stretched, so d ln m/d ln V is 6.33. The net moment changes by −0.025 and +0.030 μB per formula unit.", "The remaining notes are on the crystal's structure and ground state.", "In its magnetic order, a distortion strains the crystal by up to 0.2% and shifts atoms by up to 0.02 Å, which is averaged out in the structure that is given."]}, "run_times": {"this_property": ["r²SCAN relaxation in a fixed cell, 7 runs (8 atoms, 896 k-points, spin-polarised): from 36 s (1 step) to 74 s (4 steps) on 16 vCPUs (AMD EPYC), summing to 6.2 min."]}}